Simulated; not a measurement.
{"formula": "C8H10N2O3", "space_group": "Cc", "property": "relaxed structure and formation energy", "method": {"name": "r²SCAN+rVV10", "program": "dft", "known_error": "On molecular and organic crystals with hydrogen in our tests, none with a Hubbard U, it put 14 formation energies 0.1 eV per atom below their measured enthalpies, and made volumes 5% too small, on average. Its competing phases and elements may have used any of our builds. Put on one zero, their energies agreed within 0.13 meV per atom in nine of ten, but about one magnetic run in fifty ended in another state."}, "notes": ["The hull is built from a list of measured and predicted phases of these elements, in the same method. Most of those were relaxed by a learned potential and then loosely by DFT, which in a few left the potential's cell as it was.", "The formation energy leaves out zero-point energy, which matters with so much hydrogen, and in our tests those of compounds rich in N–H bonds lay 0.06 to 0.19 eV per atom below their measured enthalpies.", "The cohesive energy is relative to free atoms, and not to free molecules.", "An organic compound can lie far above the hull and still keep, since its bonds change only over high barriers.", "The groups are judged by their atoms' distances, and leave out bonds to metals.", "A label such as C1 counts that element's sites, in the structure's order.", "The formation energy is relative to graphite, H₂ molecules, O₂ molecules and N₂ molecules.", "Our list of phases has no other structure of this formula, so none was compared.", "In a crystal of molecules, the gap in r²SCAN+rVV10 was typically 35 to 45% narrower than by G₀W₀ in our tests."], "values": {"formation_energy_eV_per_atom": -0.247, "energy_above_hull_meV_per_atom": 275, "cohesive_energy_eV_per_atom": 4.73, "band_gap_eV": 2.82, "gap_is_direct": true, "least_direct_gap_eV": 2.82, "density_g_per_cm3": 1.45, "volume_Å3_per_atom": 9.08, "magnetic_order": "none", "covalent_groups_of_non_metals_per_formula_unit": {"C8H10N2O3": 1}, "dimensions_of_bonding": 0, "is_polar": true, "nearest_neighbours_Å": {"H–N": 1.03, "C–H": 1.08, "C–O": 1.23, "C–N": 1.29}, "neighbours": {"C1": "1 H at 1.09 Å, 1 N at 1.29 Å and 1 C at 1.43 Å (N–C–C 121°)", "C2": "3 H at 1.09 Å and 1 C at 1.51 Å", "C3": "2 H at 1.09 Å (109° apart), 1 O at 1.45 Å and 1 C at 1.51 Å (O–C–C 111°)", "C4": "1 O at 1.37 Å and 2 C at 1.37 and 1.43 Å", "C5 and C8": "1 H at 1.08 Å and 2 C at 1.36 to 1.42 Å (C–C–C 106°)", "C6": "1 H at 1.08 Å, 1 O at 1.36 Å and 1 C at 1.36 Å (O–C–C 111°)", "C7": "2 O at 1.23 and 1.34 Å and 1 N at 1.36 Å", "H1, H2, H3, H4, H5, H7, H8, H9 and H10": "1 C at 1.08 to 1.09 Å", "H6": "1 N at 1.03 Å, facing 1 O at 1.82 Å (N–H···O 169°)", "O1 and O2": "2 C at 1.34 to 1.45 Å (107 to 116° apart)", "O3": "1 C at 1.23 Å", "N1": "1 H at 1.03 Å, 1 C at 1.36 Å and 1 N at 1.36 Å (C–N–N 119°)", "N2": "1 C at 1.29 Å and 1 N at 1.36 Å (C–N–N 115°)"}, "lowest_mixture_of_other_formulas": [{"formula": "(NH4)2CO3·H2O", "space_group": "Pnma", "share_of_atoms": 0.37, "formation_energy_eV_per_atom": -0.855, "structure_is_from": "OQMD"}, {"formula": "C", "share_of_atoms": 0.326}, {"formula": "NH3·H2O", "space_group": "Pbca", "share_of_atoms": 0.304, "formation_energy_eV_per_atom": -0.675}], "energy_above_that_mixture_meV_per_atom": 275}, "measured": ["Measured at 223 K: a = 14.150 Å, b = 9.285 Å, c = 8.108 Å and β = 118.54° (Lv et al., Acta Crystallographica E, 2009; COD 2222226). The relaxed volume is 10.8% smaller. In the measured cell, the relaxed fractional coordinates put every atom but H within 0.13 Å of its measured place, and every H within 0.36 Å. A measured place of H is often rough, above all where it was found with X-rays, which hardly see H and put it too near the atom that it is bonded to.", "Measured: volume 10.17 Å³/atom (223 K, diffraction)."], "structure": {"cell": {"a": 13.727, "b": 8.477, "c": 8.012, "beta": 116.4}, "sites": [["C", "4a", 0, 0.0879, 0], ["C", "4a", 0.0083, 0.4231, 0.4257], ["C", "4a", 0.0742, 0.3137, 0.5848], ["C", "4a", 0.1081, 0.1166, 0.0255], ["C", "4a", 0.1907, 0.2035, 0.1573], ["C", "4a", 0.2494, 0.0864, 0.9702], ["C", "4a", 0.2575, 0.3986, 0.7152], ["C", "4a", 0.2822, 0.1833, 0.1209], ["H", "4a", 0.0273, 0.2691, 0.6545], ["H", "4a", 0.0578, 0.4685, 0.3612], ["H", "4a", 0.1063, 0.2143, 0.539], ["H", "4a", 0.1863, 0.2683, 0.2696], ["H", "4a", 0.2887, 0.0386, 0.8911], ["H", "4a", 0.3145, 0.4645, 0.4543], ["H", "4a", 0.3619, 0.2349, 0.1955], ["H", "4a", 0.4391, 0.1412, 0.8205], ["H", "4a", 0.4779, 0.3604, 0.6034], ["H", "4a", 0.4776, -0.023, 0.9744], ["O", "4a", 0.1437, 0.0449, 0.9099], ["O", "4a", 0.1643, 0.3972, 0.7303], ["O", "4a", 0.2712, 0.3352, 0.5898], ["N", "4a", 0.3347, 0.4792, 0.8602], ["N", "4a", 0.434, 0.4995, 0.3652]], "relaxed_in": "r²SCAN+rVV10", "before_relaxation": {"source": "a measured one from the Crystallography Open Database", "space_group": "Cc", "cell": {"a": 14.15, "b": 9.285, "c": 8.108, "beta": 118.54}, "sites": [["C", "4a", 0, 0.0837, 0], ["C", "4a", 0.0097, 0.4103, 0.4204], ["C", "4a", 0.0799, 0.3181, 0.5815], ["C", "4a", 0.1067, 0.1127, 0.0289], ["C", "4a", 0.1861, 0.198, 0.1497], ["C", "4a", 0.2439, 0.0859, 0.9783], ["C", "4a", 0.2605, 0.4048, 0.7127], ["C", "4a", 0.275, 0.1804, 0.1168], ["H", "4a", 0.0383, 0.2766, 0.6362], ["H", "4a", 0.0509, 0.4508, 0.366], ["H", "4a", 0.1082, 0.2399, 0.5388], ["H", "4a", 0.1833, 0.258, 0.2391], ["H", "4a", 0.2867, 0.0544, 0.9272], ["H", "4a", 0.3212, 0.4812, 0.4398], ["H", "4a", 0.3416, 0.2259, 0.1794], ["H", "4a", 0.452, 0.1465, 0.8279], ["H", "4a", 0.4781, 0.3752, 0.5808], ["H", "4a", 0.4805, 0.0135, 0.9626], ["O", "4a", 0.1405, 0.0404, 0.9198], ["O", "4a", 0.1685, 0.4025, 0.723], ["O", "4a", 0.2734, 0.3455, 0.5904], ["N", "4a", 0.3351, 0.4826, 0.8561], ["N", "4a", 0.4344, 0.497, 0.3662]]}}, "notes_on_the_results": {"notes": ["DFT reaches this structure both by itself and after a learned potential has taken the relaxation's first steps. No distortion of lower symmetry was looked for, except any that an order of spins or orbitals brings, so the crystal may be unstable against one.", "Its volume ends 11% smaller and its cell's b ends 9% shorter than in the measured structure from which it began. The calculation leaves out thermal and zero-point expansion.", "The strongest bonds, judged by their lengths, form separate C₈H₁₀O₃N₂ groups, and the shortest contact between those is H–O at 1.82 Å. Between atoms other than H it is O–N at 2.84 Å.", "No moments survive from a start with parallel spins.", "The band gap is direct, at the zone-boundary point k = (1, 0, 0). Here k is in the reciprocal axes of the conventional cell."]}, "run_times": {"relaxation_and_ground_state": ["The learned potential PET-MAD, first guess at the structure, which DFT may not use (46 atoms): 25 s on 4 vCPUs (AMD EPYC).", "r²SCAN+rVV10 single point, 2 runs (46 atoms, 24 k-points, spin-polarised): 13 to 14 s each on 16 vCPUs (AMD EPYC).", "r²SCAN+rVV10 relaxation, 5 runs (46 atoms): from 11 s (24 k-points, 2 steps) to 38 s (96 k-points, 2 steps) on 16 vCPUs, summing to 2.3 min.", "r²SCAN+rVV10 single point with band energies, 2 runs (46 atoms, 24 k-points): 12 s (bands at 25 k-points) and 21 s (bands at 73 k-points) on 16 vCPUs (AMD EPYC).", "Together these used 54 vCPU-minutes."]}}